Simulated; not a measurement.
{"formula": "Fe3Sn2", "space_group": "R-3m", "property": "sound speeds, the Debye temperature, and rough estimates of the thermal conductivity", "method": {"name": "Christoffel's equation for sound, starting from the crystal as relaxed in LDA", "program": "dft", "run_in": "LDA", "by_quantity": ["Debye temperature, longitudinal speed of sound, transverse speed of sound: LDA, from the elastic constants"], "in_general": "The elastic constants, from strained cells in the ground state's own method, give the speeds and the Debye temperature. Cahill's model gives the conductivity of a glass, and Slack's formula a rough one for the crystal, with no scattering calculated and the anharmonicity guessed from Poisson's ratio. In our test on 51 measured crystals, with r²SCAN's elastic constants, Slack's was typically off by a factor of 2.6, either way. The ground state's own program gives the stresses. Our own scripts fit the elastic constants to them, and apply the published formulas."}, "structure": {"cell": {"a": 5.19, "c": 19.095}, "sites": [["Fe", "18h", 0.1588, 0.8412, 0.4465], ["Sn", "6c", 0, 0, 0.1068], ["Sn", "6c", 0, 0, 0.3306]], "relaxed_in": "LDA", "starting_structure": "a calculated one from the Materials Project"}, "values": {"longitudinal_sound_speed_of_a_polycrystal_in_km/s": 4.76, "shear_sound_speed_of_a_polycrystal_in_km/s": 2.68, "Debye_mean_of_the_sound_speeds_in_km/s": 2.98, "highest_sound_speed_in_any_direction_in_km/s": 5.11, "lowest_sound_speed_in_any_direction_in_km/s": 2.43, "acoustic_impedance_of_a_polycrystal_in_MRayl": 43.2, "Debye_temperature_from_the_elastic_constants_in_K": 361, "least_lattice_thermal_conductivity_at_300_K_by_Cahill's_model_in_W/(m_K)": 0.85, "lattice_thermal_conductivity_at_300_K_by_Slack's_formula_in_W/(m_K)": null}, "notes_on_the_results": {"notes": ["Sound, from the elastic constants by the DFT code's LDA: in a polycrystal 4.76 km/s lengthwise and 2.68 in shear, from a bulk modulus of 119 GPa, a shear modulus of 65.2 GPa and a density of 9.06 g/cm³. Its acoustic impedance is 43.2 MRayl.", "The three waves' speeds in km/s are 5.08, 2.81 and 2.43 along a; 4.49, 2.65 and 2.65 along c. Over all directions they range from 2.43 to 5.11.", "Debye temperature: 361 K, from a mean speed of 2.98 km/s, which is over the single crystal's directions and weights the slowest waves most.", "Cahill's model gives 0.85 W/(m K) at 300 K for the conductivity that its lattice would have as a glass, which is roughly the least that it could have.", "In LDA it is a metal, whose electrons carry and scatter heat, so Slack's estimate is left out."]}, "run_times": {"this_calculation": ["LDA relaxation in a fixed cell for the elastic constants, 5 runs (10 atoms, 13×13×13 k-mesh, spin-polarised): from 98 s (3 steps) to 12 min (5 steps) on 16 vCPUs, summing to 33 min."]}}